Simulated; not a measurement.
{"formula": "Pb3Br5Cl", "space_group": "C2/m", "property": "electric field gradients and quadrupole couplings", "method": {"name": "r²SCAN+rVV10", "program": "dft", "known_error": "In our tests on 74 crystals, 83 quadrupole couplings of various elements lay typically 10% from the measured ones, and within 25% four times in five, though small ones can be far off."}, "notes": ["The gradients are for atoms at rest. Vzz is the tensor's principal value of largest size. A coupling is the size of eQVzz/h, for the isotope's tabulated quadrupole moment Q (Stone, IAEA, INDC(NDS)-0833, 2021). A site's number counts its element's sites in the structure's order.", "Spin–orbit coupling is left out, which can move the gradients at and beside Pb. In our tests it moved some heavy elements' by next to nothing, and Bi's in Bi₂Se₃ by over half.", "We haven't compared a gradient at Pb1, Pb2, Pb3 and Pb4 with measurement, so the known error doesn't cover it.", "The remaining notes are on the crystal's structure and ground state.", "Without spin–orbit coupling, the gap in r²SCAN+rVV10 of a halide of Tl or Pb is typically about 10% too narrow.", "With spin–orbit coupling a gap in r²SCAN+rVV10 is usually too narrow, so it needn't be nearer the real one than the gap without."], "caution": "Some of these results are doubtful; see the notes after them.", "values": {"sites": {"Pb1": {"Vzz_1e21_V_per_m2": 7.28, "asymmetry": 0.69}, "Pb2": {"Vzz_1e21_V_per_m2": -6.22, "asymmetry": 0.59}, "Pb3": {"Vzz_1e21_V_per_m2": 6.57, "asymmetry": 0.51}, "Pb4": {"Vzz_1e21_V_per_m2": -5.17, "asymmetry": 0.89}, "Br1": {"Vzz_1e21_V_per_m2": -19.6, "asymmetry": 0.5, "isotope": "79Br", "quadrupole_coupling_size_MHz": 146, "highest_NQR_line_MHz": 76.1}, "Br2": {"Vzz_1e21_V_per_m2": -17.8, "asymmetry": 0.6, "isotope": "79Br", "quadrupole_coupling_size_MHz": 133, "highest_NQR_line_MHz": 70.4}, "Br3": {"Vzz_1e21_V_per_m2": -18.6, "asymmetry": 0.67, "isotope": "79Br", "quadrupole_coupling_size_MHz": 139, "highest_NQR_line_MHz": 74.3}, "Br4": {"Vzz_1e21_V_per_m2": -17.0, "asymmetry": 0.55, "isotope": "79Br", "quadrupole_coupling_size_MHz": 127, "highest_NQR_line_MHz": 66.7}, "Cl": {"Vzz_1e21_V_per_m2": -7.74, "asymmetry": 0.52, "Vzz_axis": "along b", "isotope": "35Cl", "quadrupole_coupling_size_MHz": 15.3, "highest_NQR_line_MHz": 7.99}}}, "structure": {"cell": {"a": 13.225, "b": 9.968, "c": 10.745, "beta": 111.66}, "sites": [["Pb", "2a", 0, 0, 0], ["Pb", "2c", 0, 0, 0.5], ["Pb", "4i", 0.3174, 0, 0.3523], ["Pb", "4i", 0.3356, 0, 0.8352], ["Br", "4g", 0, 0.2999, 0], ["Br", "4i", 0.2402, 0, 0.0517], ["Br", "4i", 0.4576, 0, 0.6511], ["Br", "8j", 0.1792, 0.1978, 0.6449], ["Cl", "4i", 0.0813, 0, 0.2876]], "relaxed_in": "r²SCAN+rVV10", "starting_structure": "a calculated one from the Alexandria database"}, "ground_state": {"method": "r²SCAN+rVV10", "program": "dft", "energy_above_hull_meV_per_atom": 69, "magnetic_order": "none"}, "notes_on_the_results": {"notes": ["By Löwdin's projections, Cl's p orbital along the axis of Vzz holds 1.94 electrons, and the two across it 1.77 each on average. These counts move charge from anions to cations, so they compare only between sites with like neighbours, and to about 0.03 electron. In our tests an imbalance of under 0.2 electron followed the gradient poorly.", "Where the asymmetry is near 1, Vzz's sign and axis say little."]}, "run_times": {"this_property": ["r²SCAN+rVV10 single point with electric field gradients (18 atoms, 64 k-points): 24 s on 16 vCPUs (Intel Xeon).", "r²SCAN+rVV10 single point (18 atoms, 64 k-points): 32 s on 16 vCPUs (Intel Xeon).", "Together these used 15 vCPU-minutes."]}}